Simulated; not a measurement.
{"material": "amorphous SiO₂/largely crystalline HfO₂ with an oxide layer of 50% Nb and 50% Tb", "family": "dipole layers between amorphous silica and largely crystalline hafnia", "design": {"dopant": "Nb", "codopant": "Tb", "share": 50}, "added_cations_1e14_per_cm2": {"Nb": 3.63, "Tb": 3.63}, "method": "Learned potentials made this structure. NEP89 quenched the two films, and PET-MAD relaxed them, and then, with every mass set to 25 u, melted the middle of the stack at 5000 K, held it at 3200 K for 4.5 ps, cooled it to 1400 K in 9 ps and then to 100 K, and relaxed it. r²SCAN in our DFT code at 500 eV (PAW, Γ point, dipole correction) then relaxed it for up to 12 steps, towards 0.12 eV/Å. Atoms tagged 0 stayed where the potentials put them, and those tagged 2 moved as one body. The undoped stacks' and crystalline oxides' values were calculated beforehand in our DFT code, with the same PAW files. A threshold shift is the vacuum step of a blank, which is the same stack with a layer of HfO₂, less this stack's. The learned potential is poor for open 4f shells, so it melted Y in place of Tb, and only the DFT relaxation tells the two apart. There Tb is trivalent, with its 4f electrons held in the core, so their levels are left out of the gap.", "check_against_measurements": "This method missed its check: for six elements, differences between mean shifts were 0.32 V off, where 0.25 was allowed and predicting no change gives 0.44. That supports a large change's direction, and not its size. The other quantities are unchecked. No measured shift was compared for Nb. No measured shift was compared for Tb.", "limits": "There is no silicon channel, gate metal or fixed charge, and the layer was put at the interface by hand. The potentials have no explicit long-range electrostatics. PET-MAD's energies favour large dipoles more than r²SCAN's do, so it probably exaggerates differences between layers. The slab's free faces can set its gap. The melt's height is fixed by an assumed volume for each oxide, which the added thickness mostly repeats.", "note": "This is one small glass. Its step scatters from glass to glass by 0.6 to 1.2 V, depending on the layer, so only the mean of many is a prediction. A state's shares are as our DFT code divides it among the atoms, and another division would give other shares.", "caution": "Some of these results are doubtful; see the notes after them.", "zero_of_the_shifts": "The blank only adds HfO₂ to HfO₂, which should shift nothing, yet its vacuum step lies 0.26 ± 0.05 V from that of the stack with no layer, for an unknown cause. So the zero of these shifts is unsure by about that much, and those from the blank were mostly more negative than the measured ones. This layer's mean shift is negative from the blank and positive from the stack with no layer, so the calculation doesn't show which way it moves a threshold.", "threshold_shift_of_all_cells_V": {"mean": -0.138, "standard_error": 0.072, "cells": 128, "mean_from_the_stack_with_no_layer": 0.127}, "r2SCAN": {"vacuum_step_hafnia_less_silica_eV": -1.557, "slab_gap_eV": 3.105, "highest_filled_state_shares": {"Si": 0.03, "O": 0.95, "Hf": 0.0, "Nb": 0.01, "Tb": 0.01}, "lowest_empty_state_shares": {"Si": 0.01, "O": 0.33, "Hf": 0.04, "Nb": 0.61, "Tb": 0.01}, "threshold_shift_V": 0.29, "largest_force_left_eV_per_angstrom": 0.468, "dopants": {"Nb": {"effective_coordination_number": 4.56, "oxygen_bond_angstrom": 1.928, "share_of_its_oxygens_on_Si": 0.26, "share_of_its_oxygens_on_Hf": 0.58}, "Tb": {"effective_coordination_number": 5.33, "oxygen_bond_angstrom": 2.272, "share_of_its_oxygens_on_Si": 0.58, "share_of_its_oxygens_on_Hf": 0.32}}, "Si_O_Si_bridges": 41, "oxygens_on_one_Si": 14, "O_O_bonds": 0}, "structure_from_the_learned_potentials": {"cell_angstrom": [10.5, 10.5, 29.0], "elements": "Si O Si O O O O O O Si O O Si O O O Si O O O Si O O O Si O O O O O Si O Si Si Si Si Si Si O O O O O Si Si O O O Si O O Si O Si Si O O Si O Si O O O O Si O O O O O Si O O O O Hf O O O O Hf O O Hf O Hf Hf O O O O O Hf O Hf O Hf O Hf Hf Hf O Hf O Hf O Hf O Hf O O Hf O O Hf O Hf O O O O O O Hf Hf Hf Hf O O O O Hf O O O O O O O O O Hf O O Nb O Nb O O O O O Nb O Tb O O O O O O O Tb O O Tb Nb Tb", "tags": "110101100111101110000000111110101111000111001001001010011001101110010001122221121222121211112112111212122211222112112211121112211222222211112212111111111111111111111111", "positions_angstrom": [[8.837, 4.734, 16.478], [5.426, 5.223, 14.876], [9.562, 9.841, 6.308], [9.31, 5.795, 11.507], [8.583, 8.67, 5.7], [0.941, 1.411, 14.178], [7.51, 9.524, 20.127], [3.155, 3.699, 7.863], [9.185, 4.072, 5.603], [2.955, 6.541, 10.731], [3.825, 10.342, 9.785], [9.771, 0.183, 11.402], [7.528, 8.477, 9.514], [2.905, 9.26, 7.596], [3.075, 7.919, 9.911], [6.382, 3.094, 10.154], [2.702, 9.327, 9.228], [1.441, 1.63, 7.299], [7.373, 2.01, 5.783], [2.531, 6.176, 7.313], [7.741, 3.559, 6.234], [5.068, 5.57, 7.593], [2.299, 7.861, 5.372], [6.284, 1.317, 8.054], [1.924, 0.458, 13.264], [1.503, 2.771, 9.63], [9.061, 9.033, 9.532], [10.358, 2.657, 11.642], [5.586, 0.985, 11.356], [8.574, 0.166, 7.325], [5.107, 10.079, 10.778], [7.752, 3.458, 7.89], [0.24, 6.533, 11.736], [7.202, 2.392, 8.966], [9.094, 1.664, 11.207], [6.27, 2.396, 11.654], [7.122, 0.737, 6.798], [2.515, 6.272, 5.696], [0.587, 4.054, 7.319], [10.456, 8.165, 11.578], [7.841, 2.081, 12.144], [3.632, 5.438, 9.748], [2.121, 0.061, 5.395], [1.067, 1.28, 5.73], [8.01, 6.658, 12.039], [4.037, 5.784, 5.219], [10.129, 0.573, 5.396], [1.155, 9.683, 9.686], [3.575, 5.255, 8.147], [0.416, 9.106, 6.82], [2.046, 1.117, 11.776], [7.108, 8.424, 6.399], [3.676, 6.895, 16.302], [5.492, 5.781, 6.032], [1.964, 9.177, 6.27], [6.352, 9.514, 9.871], [4.716, 9.194, 12.05], [1.657, 3.068, 8.035], [7.347, 8.009, 7.958], [1.484, 2.564, 11.225], [7.438, 7.365, 10.697], [6.373, 9.893, 6.24], [3.552, 6.539, 12.234], [2.149, 3.673, 12.181], [10.283, 9.404, 10.512], [0.985, 2.749, 5.021], [1.237, 5.369, 5.147], [8.557, 1.766, 9.675], [6.233, 7.219, 5.766], [6.572, 4.59, 5.706], [0.334, 4.105, 5.718], [6.849, 5.768, 12.737], [7.84, 4.287, 19.787], [2.309, 8.202, 22.159], [0.546, 3.269, 23.974], [4.058, 7.089, 22.445], [5.803, 5.682, 21.96], [0.376, 1.567, 20.305], [4.255, 1.615, 20.297], [7.562, 0.462, 23.911], [5.746, 0.171, 19.857], [4.054, 3.273, 23.972], [0.552, 0.46, 23.916], [4.052, 1.838, 22.447], [3.921, 4.385, 20.101], [0.558, 7.086, 22.452], [9.492, 5.73, 19.791], [7.55, 3.272, 23.97], [5.822, 1.59, 18.256], [3.677, 1.646, 16.797], [0.605, 7.211, 16.157], [0.672, 6.3, 13.272], [9.3, 4.422, 23.547], [0.476, 9.565, 19.735], [5.692, 5.605, 19.837], [2.296, 0.426, 21.962], [9.264, 0.29, 19.783], [4.01, 9.402, 16.327], [4.005, 2.934, 18.687], [2.3, 4.421, 23.547], [2.166, 0.207, 19.81], [5.802, 2.953, 22.152], [2.282, 5.728, 19.842], [4.05, 5.713, 23.913], [0.548, 1.835, 22.445], [4.064, 8.521, 23.974], [2.085, 5.844, 16.469], [0.588, 6.826, 20.412], [5.803, 4.423, 23.541], [7.557, 8.522, 23.972], [5.808, 8.206, 22.15], [4.119, 8.073, 17.934], [1.669, 9.346, 13.24], [9.301, 5.682, 21.966], [0.379, 8.678, 17.706], [6.181, 0.622, 15.25], [9.311, 9.674, 23.543], [9.311, 8.203, 22.158], [2.171, 7.286, 18.357], [6.021, 9.549, 17.977], [9.39, 7.246, 18.444], [0.562, 8.518, 23.979], [7.795, 3.52, 16.887], [7.6, 8.199, 18.644], [0.497, 2.961, 18.596], [7.553, 1.838, 22.441], [5.811, 9.671, 23.542], [7.55, 6.797, 20.248], [3.934, 9.628, 19.505], [5.805, 0.429, 21.96], [7.549, 5.714, 23.919], [7.558, 7.089, 22.446], [4.054, 0.462, 23.915], [2.299, 2.95, 22.162], [9.306, 0.428, 21.955], [2.294, 5.677, 21.964], [9.046, 9.654, 18.013], [7.429, 1.572, 20.242], [4.072, 6.876, 20.221], [2.24, 2.023, 18.931], [0.552, 5.71, 23.924], [2.309, 9.671, 23.547], [5.834, 7.008, 18.314], [9.3, 2.956, 22.154], [7.397, 2.918, 18.622], [5.387, 3.24, 12.634], [6.766, 6.382, 14.615], [5.878, 7.942, 14.68], [0.945, 2.206, 16.651], [9.854, 4.718, 17.802], [2.38, 4.503, 18.026], [0.589, 4.377, 20.001], [5.186, 0.382, 16.621], [3.158, 0.445, 14.379], [3.978, 4.616, 13.29], [1.901, 10.19, 17.786], [0.533, 9.789, 15.859], [9.621, 4.387, 15.155], [1.364, 6.12, 10.682], [8.463, 7.504, 13.398], [5.734, 4.089, 18.448], [2.32, 4.603, 14.933], [0.609, 3.73, 13.886], [7.958, 6.097, 16.191], [9.186, 1.968, 18.488], [10.485, 8.19, 14.196], [1.856, 0.748, 16.065], [3.953, 8.674, 13.87]]}, "structure_after_r2SCAN": {"cell_angstrom": [10.5, 10.5, 29.0], "elements": "Si O Si O O O O O O Si O O Si O O O Si O O O Si O O O Si O O O O O Si O Si Si Si Si Si Si O O O O O Si Si O O O Si O O Si O Si Si O O Si O Si O O O O Si O O O O O Si O O O O Hf O O O O Hf O O Hf O Hf Hf O O O O O Hf O Hf O Hf O Hf Hf Hf O Hf O Hf O Hf O Hf O O Hf O O Hf O Hf O O O O O O Hf Hf Hf Hf O O O O Hf O O O O O O O O O Hf O O Nb O Nb O O O O O Nb O Tb O O O O O O O Tb O O Tb Nb Tb", "tags": "110101100111101110000000111110101111000111001001001010011001101110010001122221121222121211112112111212122211222112112211121112211222222211112212111111111111111111111111", "positions_angstrom": [[8.315, 5.258, 16.126], [4.966, 5.685, 14.625], [9.562, 9.841, 6.308], [9.487, 5.872, 11.888], [8.583, 8.67, 5.7], [0.492, 1.52, 13.838], [6.793, 10.083, 19.665], [3.155, 3.699, 7.863], [9.185, 4.072, 5.603], [2.915, 6.579, 10.698], [3.783, 10.421, 9.726], [9.703, 0.256, 11.43], [7.491, 8.438, 9.515], [2.905, 9.26, 7.596], [3.046, 7.964, 9.902], [6.299, 3.121, 10.133], [2.672, 9.375, 9.21], [1.441, 1.63, 7.299], [7.373, 2.01, 5.783], [2.531, 6.176, 7.313], [7.741, 3.559, 6.234], [5.068, 5.57, 7.593], [2.299, 7.861, 5.372], [6.284, 1.317, 8.054], [1.79, 0.768, 13.133], [1.382, 2.911, 9.598], [8.942, 9.196, 9.527], [10.153, 2.771, 11.532], [5.659, 0.927, 11.276], [8.574, 0.166, 7.325], [4.99, 10.058, 10.796], [7.752, 3.458, 7.89], [0.334, 6.789, 11.924], [7.135, 2.417, 8.956], [8.946, 1.704, 11.2], [6.143, 2.406, 11.627], [7.122, 0.737, 6.798], [2.515, 6.272, 5.696], [0.587, 4.054, 7.319], [10.374, 8.322, 11.528], [7.726, 2.154, 12.163], [3.551, 5.449, 9.74], [2.121, 0.061, 5.395], [1.067, 1.28, 5.73], [8.044, 6.68, 12.012], [4.037, 5.784, 5.219], [10.129, 0.573, 5.396], [1.108, 9.749, 9.648], [3.575, 5.255, 8.147], [0.416, 9.106, 6.82], [1.963, 1.345, 11.635], [7.108, 8.424, 6.399], [2.921, 7.311, 15.808], [5.492, 5.781, 6.032], [1.964, 9.177, 6.27], [6.207, 9.272, 9.996], [4.35, 9.315, 12.04], [1.657, 3.068, 8.035], [7.347, 8.009, 7.958], [1.277, 2.755, 11.169], [7.67, 7.203, 10.539], [6.373, 9.893, 6.24], [3.503, 6.509, 12.196], [1.797, 3.88, 12.166], [10.209, 9.529, 10.441], [0.985, 2.749, 5.021], [1.237, 5.369, 5.147], [8.443, 1.73, 9.675], [6.233, 7.219, 5.766], [6.572, 4.59, 5.706], [0.334, 4.105, 5.718], [6.859, 5.78, 12.626], [7.09, 4.85, 19.263], [1.584, 8.752, 21.665], [-0.179, 3.819, 23.48], [3.333, 7.639, 21.952], [5.078, 6.232, 21.466], [-0.294, 2.128, 19.842], [3.489, 2.143, 19.786], [6.837, 1.012, 23.417], [5.06, 0.724, 19.346], [3.329, 3.823, 23.478], [-0.173, 1.01, 23.423], [3.326, 2.388, 21.953], [3.21, 4.93, 19.589], [-0.167, 7.636, 21.958], [8.767, 6.278, 19.35], [6.824, 3.822, 23.476], [5.165, 2.139, 17.754], [3.061, 2.237, 16.445], [-0.141, 7.764, 15.811], [0.857, 7.002, 13.428], [8.575, 4.972, 23.053], [-0.174, 10.166, 19.248], [4.973, 6.156, 19.329], [1.571, 0.976, 21.468], [8.558, 0.857, 19.3], [3.564, 9.737, 15.728], [3.311, 3.469, 18.197], [1.574, 4.971, 23.053], [1.549, 0.732, 19.352], [5.076, 3.503, 21.658], [1.569, 6.261, 19.355], [3.325, 6.263, 23.419], [-0.178, 2.385, 21.951], [3.339, 9.071, 23.48], [1.295, 6.285, 15.908], [-0.124, 7.386, 19.91], [5.078, 4.973, 23.047], [6.832, 9.072, 23.478], [5.083, 8.756, 21.656], [3.364, 8.641, 17.438], [1.608, 9.682, 13.244], [8.576, 6.232, 21.472], [-0.305, 9.158, 17.349], [5.685, 1.283, 14.876], [8.586, 10.224, 23.049], [8.586, 8.753, 21.665], [1.482, 7.775, 17.878], [5.321, 10.144, 17.495], [8.665, 7.81, 18.036], [-0.163, 9.068, 23.485], [7.237, 4.038, 16.372], [6.87, 8.768, 18.169], [-0.17, 3.525, 18.204], [6.828, 2.388, 21.947], [5.085, 10.221, 23.048], [6.805, 7.35, 19.765], [3.296, 10.12, 19.126], [5.08, 0.979, 21.466], [6.824, 6.264, 23.425], [6.832, 7.639, 21.952], [3.329, 1.012, 23.422], [1.574, 3.5, 21.668], [8.581, 0.978, 21.462], [1.569, 6.227, 21.47], [8.338, 10.203, 17.599], [6.731, 2.151, 19.748], [3.347, 7.4, 19.768], [1.51, 2.442, 18.298], [-0.173, 6.26, 23.43], [1.584, 10.221, 23.054], [5.077, 7.581, 17.833], [8.575, 3.506, 21.66], [6.692, 3.455, 18.096], [5.171, 3.219, 12.553], [6.406, 6.736, 14.314], [5.617, 8.33, 14.336], [0.197, 2.791, 16.085], [9.225, 5.273, 17.482], [1.584, 5.0, 17.568], [-0.116, 4.898, 19.631], [4.496, 0.909, 16.023], [2.786, 1.247, 14.33], [3.67, 4.524, 13.3], [1.494, 10.508, 17.324], [-0.189, 10.38, 15.647], [9.29, 5.065, 14.889], [1.317, 6.269, 10.788], [8.217, 7.801, 13.199], [5.022, 4.631, 17.916], [1.799, 4.758, 14.71], [0.077, 3.796, 13.773], [7.414, 6.606, 15.965], [8.514, 2.529, 18.032], [10.068, 8.873, 13.935], [1.223, 1.306, 15.807], [3.46, 8.332, 13.692]]}, "notes_on_the_results": {"known_limit": "Where our DFT code holds a lanthanide's 4f shell in the core, it uses pslibrary's PAW files with an added f projector. That projector was set by agreement with VASP, so a repeat in VASP isn't wholly independent. "}, "run_times": ["melt and quench of 2 cells with the learned potential PET-MAD, 64 runs (168 atoms): 2,110 to 5,756 s each on 4 vCPUs (AMD EPYC, Intel Xeon).", "r²SCAN relaxation in our DFT code, 128 runs (168 atoms): 141 to 1,227 s each on 16 vCPUs (AMD EPYC, Intel Xeon).", "HSE06 single point in our DFT code, 4 runs (168 atoms): 643 to 1,823 s each on 16 vCPUs (AMD EPYC, Intel Xeon)."]}